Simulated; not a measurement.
{"formula": "K4NpO5", "space_group": "P-1", "property": "magnetic ordering temperature, exchange couplings and magnons", "method": {"name": "r²SCAN+U (U = 1 eV on Np) fit to collinear orders' energies, with a classical Monte Carlo", "program": "The DFT code and UppASD 6.0.2", "known_error": "Our tests had too few crystals with such spins to give its error."}, "notes": ["The couplings are from the energies of collinear orders, with the relaxed crystal held. 16 runs were made, in cells of up to 40 atoms. The k-meshes have 16 to 36 points.", "The Curie–Weiss temperature is much rougher than an ordering temperature, and can have the wrong sign where couplings compete.", "With the same couplings, quantum spins S would have mean-field and Curie–Weiss temperatures (S + 1)/S times as large as these classical ones.", "With a U the couplings and magnons may still be too strong. Classical spins order too low, which can hide that in the temperature.", "The remaining notes are on the crystal's structure and ground state.", "The ground state's moments on neptunium are the spins alone, without the orbital moments that spin–orbit coupling brings. The real moments on neptunium, and their order, may be quite different, or they may vanish.", "With spin–orbit coupling a gap in r²SCAN+U is usually too narrow, so it needn't be nearer the real one than the gap without.", "r²SCAN+U can choose the wrong magnetic order, or give one to a crystal that really has none."], "values": {"neel_temperature_K": null}, "structure": {"cell": {"a": 6.423, "b": 6.46, "c": 9.674, "alpha": 108.91, "beta": 101.44, "gamma": 102.31}, "sites": [["K", "1a", 0, 0, 0], ["K", "1f", 0.5, 0, 0.5], ["K", "2i", -0.0028, 0.6103, 0.1994], ["K", "2i", 0.0194, 0.8019, 0.5964], ["K", "2i", 0.4994, 0.8012, 0.0968], ["Np", "2i", 0.4942, 0.4054, 0.3048], ["O", "2i", 0.2899, 0.4072, 0.1109], ["O", "2i", 0.2943, 0.0956, 0.2659], ["O", "2i", 0.3033, 0.2863, 0.657], ["O", "2i", 0.3048, 0.7443, 0.8075], ["O", "2i", 0.3165, 0.5696, 0.4636]], "relaxed_in": "r²SCAN+U (U = 1 eV on Np)", "starting_structure": "a guess, made by putting other elements into another crystal's structure, and relaxing or resizing it with learned potentials"}, "ground_state": {"method": "r²SCAN+U", "program": "dft", "energy_above_hull_meV_per_atom": 0, "magnetic_order": "antiferromagnetic"}, "notes_on_the_results": {"notes": ["Because of the f moments of Np, none of the figures below is given as a value.", "They are fitted to E = −Σ J e·e over pairs of unit vectors, so a positive J favours parallel spins. There are 7 couplings, out to 7.3 Å, which take in those of longer bonds. Of the couplings, 5 are too small to tell from none, and taken as none. The fit misses the energies by 0.01 meV per spin, where those energies span 2.3 meV per spin. The spins are Np 1.0 μB, by the orders' net moments. Spin–orbit coupling is left out, and the functional describes the f moments of Np badly, so what follows may be far from the truth.", "The chief couplings in meV, each with the first atom's number of such neighbours and how their spins lie: Np–Np −2.28 (1 at 3.55 Å, opposed), −0.02 (1 at 7.31 Å, opposed).", "All of one atom's couplings add up to: Np +2.29 meV. In such a sum each counts as positive where it favours this order. In the model, parallel spins lie 2.3 meV per spin above this order, with the structure held.", "In the model this order is stable against every small turn, so no spiral, canting or other order lies lower.", "In a classical Monte Carlo (UppASD) it is disordered even at a twenty-fifth of the 8.9 K of mean field, so no ordering temperature or magnons are given. Its couplings of over a twentieth of the strongest join the spins only into small groups. The Curie–Weiss temperature is −8.9 K for these classical spins."]}, "run_times": {"this_property": ["r²SCAN+U single point, 16 runs (spin-polarised): from 15 s (20 atoms, 36 k-points) to 91 s (40 atoms, 18 k-points) on 16 vCPUs, summing to 14 min.", "UppASD, classical Heisenberg Monte Carlo temperature scan with the model's ground state and spin waves (2 spins and 2 couplings per cell, supercells of some thousands of spins): 6 s on 16 vCPUs (AMD EPYC).", "Together these used 3.8 vCPU-hours."]}}